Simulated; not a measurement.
{"material": "amorphous In₅₇Zn₄₃ oxide", "family": "amorphous oxide semiconductors", "design": {"base": "Zn", "second": "In", "second_percent": 57, "third": null, "third_percent": 0, "fourth": null, "fourth_percent": 0}, "nominal_atomic_percent": {"In": 24.95, "O": 56.24, "Zn": 18.82}, "method": "The learned potential PET-MAD-S 1.6 cooled 6 melts of about 99 atoms (starting temperature 2900 to 3500 K) at 64 to 230 K/ps, with its pressure corrected to DFT's, to 45% of their starting temperature, and then to 300 K in a few ps. r²SCAN+rVV10 then relaxed each glass's atoms and volume at 0 K. Springs kept the hot anions from pairing. So fast a quench leaves more disorder than a real glass has, and the composition may really crystallise or unmix. VASP then calculated the cells in r²SCAN+rVV10 at one k-point, without spin. A cell counts as relaxed if no force is over 0.15 eV/Å. A learned potential proposes how the ions follow a strain or a field, and directions in which it slides are pinned. That can leave one cell's modulus a fifth too high. The moduli are Voigt's averages, an upper bound. Neighbours are counted within 1.32 times the cation's usual distance to its three nearest anions, and their means are over the cations. The mean bond length averages each kind of bond's median. The formation energy is from the elements' crystals and molecules, whose runs had their own cutoff and k-meshes, with no correction. The electrons' responses are plain r²SCAN's. ε∞ is from our DFT code, by perturbation theory on a 3×3×3 mesh, with the cells as VASP had relaxed them. The ions' part of κ is VASP's, with Born charges from a finite field at one k-point. The spectrum is VASP's, of independent electrons on a 3×3×3 mesh, with the empty bands raised by HSE06's shift. Tauc's line is fitted where α is 30,000 to 200,000 per cm, and no gap is given where it ends well below the cells' lowest transitions. The index is at 633 nm, from our DFT code's ε∞, with that spectrum's dispersion.", "check_against_measurements": {"summary": "Against measurements on dense films and bulk glasses of oxides and oxynitrides, this method's mean error, and its root-mean-square error in a change, were: density 1% low and 5% (45 cases); Young's modulus 18% low and 21% (29 cases); index 1% high and 3% (34 cases); dielectric constant κ 3% low and 37% (76 cases); Tauc gap 13% low and 23% (31 cases, and 1 with no value). Over amorphous materials of all sorts, they were 1% high and 2% for 50 bond lengths, and 1% high and 13% for 53 coordination numbers. No formation energy or thermal conductivity was compared. Those cases had ε∞ from VASP's finite field at one k-point, so the index and κ with our DFT code's ε∞ haven't been compared with measurements.", "properties": {"density": {"bar": "met", "least_change_taken_as_resolved": "12%"}, "Young's modulus": {"bar": "missed, with an error in a change of 21% (23% among films), against a bar of 11% and 64% for predicting no change", "least_change_taken_as_resolved": "26%"}, "refractive index": {"bar": "missed, with an error in a change of 4.1% among films, against a bar of 3.5% and 19% for predicting no change", "least_change_taken_as_resolved": "7%"}, "dielectric constant κ": {"bar": "missed, with an error in a change of 37% (45% among films), against a bar of 15% and 90% for predicting no change", "least_change_taken_as_resolved": "57%"}, "mean bond length": {"bar": "missed, with an error in a change of 2.7% among films, against a bar of 2% and 22% for predicting no change", "least_change_taken_as_resolved": "4%"}, "mean coordination number": {"bar": "missed, with an error in a change of 13% (15% among films), against a bar of 10% and 69% for predicting no change", "least_change_taken_as_resolved": "17%"}}}, "density_g_per_cm3": {"mean": 6.412, "standard_error": 0.053, "cells": 6}, "youngs_modulus_gpa": {"mean": 99.312, "standard_error": 4.268, "cells": 6}, "refractive_index": {"mean": 2.229, "standard_error": 0.01, "cells": 4}, "static_dielectric_constant": {"mean": 14.771, "standard_error": 0.533, "cells": 4}, "mean_coordination": {"mean": 4.969, "standard_error": 0.036, "cells": 6}, "mean_bond_length_angstrom": {"mean": 2.099, "standard_error": 0.005, "cells": 6}, "formation_energy_ev_per_atom": {"mean": -1.674, "standard_error": 0.008, "cells": 6}, "reuss_lower_bound_on_youngs_modulus_gpa": 90.283, "neighbours": {"In": {"O": {"number": 5.514, "median_distance_angstrom": 2.159}}, "O": {"In": {"number": 2.443, "median_distance_angstrom": 2.159}, "Zn": {"number": 1.425, "median_distance_angstrom": 1.996}}, "Zn": {"O": {"number": 4.25, "median_distance_angstrom": 1.996}}}, "notes_on_the_results": {"remarks": ["1 of the 6 melts showed Bragg peaks at first, and ended amorphous only when cooled again, faster.", "HSE06's highest filled and lowest empty levels at Γ, which may be a defect's, lie 2.07, 1.66, 2.10, 2.10 eV apart in the cells. It puts the six levels on each side of the gap 1.16 eV further apart, on average, than r²SCAN does.", "No Tauc gap is given, since the fitted line ends below the cells' lowest transitions.", "The cells' own indices are 2.204, 2.253, 2.223, 2.236, and those cells' mean density is 6.410 g/cm³.", "These cells' mean spectrum absorbs at the index's wavelength (α is about 2,000 cm⁻¹), so that figure is the real part."]}, "run_times": ["melt and quench on the learned potential PET-MAD-S 1.6, 2 runs (98 atoms): 2,849 to 3,871 s each on 16 vCPUs (AMD EPYC).", "r²SCAN response to a field in our DFT code, 4 runs (96 to 103 atoms): 30 to 36 s each on one H100."]}